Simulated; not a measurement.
{"material": "monolayer WSi₂N₄ on Pt₃Sn(111)", "family": "contacts to monolayer semiconductors", "design": {"channel": "WSi2N4", "contact": "Pt3Sn", "face": null}, "system": "monolayer WSi₂N₄ on Pt₃Sn(111)", "channel": "WSi₂N₄", "contact": "Pt₃Sn", "contact_structure": "L1₂", "contact_face": "(111)", "method": "One unstrained sheet on a slab of the contact, relaxed in r²SCAN+rVV10 by our DFT code, with 0.1 eV of Gaussian smearing, from a structure that the learned potential PET-MAD had chosen and relaxed. The free sheet's HSE06 band edges, with spin–orbit shifts from r²SCAN in VASP, are placed by the electrostatic potential at the sheet's innermost atoms. The values are the cells' weighted mean.", "check_against_measurements": {"summary": "Against published spectra of 18 monolayers on clean conductors (such as those of Bruix et al.), hole barriers were 0.20 eV off (root mean square, and 0.64 at worst), and the change from one channel to another 0.13 eV off, while three monolayer transistors' electron barriers (Xing et al. and Liu et al.) were 0.16 to 0.63 eV under the calculated ones. The change from one contact to another is much less sure: in those spectra it was 0.23 eV off, no better than predicting no change (0.20), and in devices, mostly of thicker flakes that were calculated as one sheet, it was 0.34 eV off against 0.42, a gain that rests on one laboratory's series, with only 5 of 14 large calculated changes measured at half their size or more. One more measured contact gave no result, as its relaxation didn't settle. A later comparison, with one spectrum each of MoSSe, WSSe, PtTe₂, phosphorene, arsenene and PbI₂ (such as that of Sakano et al.), was worse: their hole barriers were 0.38 eV off (0.73 for phosphorene), and a change of channel 0.41 eV, against 0.73 for predicting none. Beyond those, only the dichalcogenides of Mo and W, PtSe₂, InSe and GaSe were compared. The other properties, the metallic compounds and most of the other contacts weren't.", "properties": {"electron barrier": {"bar": "missed, with an error of 0.23 eV in a change of contact in spectra, against 0.20 for predicting no change, though it met the bar in devices and, over all the spectra, for a change of channel", "least_change_taken_as_resolved": "0.45 eV"}, "hole barrier": {"bar": "missed, with an error of 0.23 eV in a change of contact in spectra, against 0.20 for predicting no change, though it met the bar in devices and, over all the spectra, for a change of channel", "least_change_taken_as_resolved": "0.45 eV"}}, "failed": {"a barrier's change between two contacts, against spectra": "an error in a change of 0.23 eV, against a bar of 0.40 and 0.20 for predicting no change, though it beat that against devices"}}, "limits": "This is an ideal, clean and static contact to an undoped sheet, unlike a metal that is evaporated straight onto one. The free sheet's edges are moved rigidly, which leaves out the contact's screening of the gap and the mixing of their states. Barriers read from transistors can be far lower. Only pure Fe, Co and Ni have spin, and no charge density wave is looked for, though a contact's free top layer can relax into one. The sheet can shift one thin slab's work function by up to about 0.3 eV.", "definitions": "The electron barrier is the sheet's conduction edge less the Fermi level, and the hole barrier the Fermi level less its valence edge. The spacing is between the two facing planes of atoms. The work of separation parts the two without letting either relax.", "free_sheet": {"structure": "MoSi₂N₄ type (α₁)", "lattice_A": [2.892, 2.892], "ionisation_energy_eV": 5.548, "electron_affinity_eV": 2.854}, "values": {"electron_barrier_eV": 1.322, "hole_barrier_eV": 1.372, "work_function_of_slab_underside_eV": 5.226, "vacuum_level_change_on_adding_sheet_eV": -1.045, "rigid_work_of_separation_J_per_m2": 0.498, "spacing_between_outer_planes_A": 3.184}, "cells": [{"contact_thickness": "4 planes", "contact_strains": [0.02, 0.02], "area_A2": 28.97, "weight": 0.5, "values": {"electron_barrier_eV": 1.291, "hole_barrier_eV": 1.403, "work_function_of_slab_underside_eV": 5.212, "vacuum_level_change_on_adding_sheet_eV": -1.059, "rigid_work_of_separation_J_per_m2": 0.498, "spacing_between_outer_planes_A": 3.172}, "largest_force_eV_per_A": 0.038, "structure_from_learned_potential": {"cell_A": [[5.784, 0.0, 0.0], [-2.892, 5.009, 0.0], [0.0, 0.0, 30.581]], "symbols": ["W", "N", "Si", "N", "N", "Si", "N", "W", "N", "Si", "N", "N", "Si", "N", "W", "N", "Si", "N", "N", "Si", "N", "W", "N", "Si", "N", "N", "Si", "N", "Pt", "Pt", "Pt", "Sn", "Pt", "Pt", "Pt", "Sn", "Pt", "Pt", "Pt", "Sn", "Pt", "Pt", "Pt", "Sn"], "positions_A": [[0.001, 1.662, 20.081], [-0.0, 3.332, 21.345], [0.0, 3.33, 23.072], [1.446, 2.495, 23.578], [0.001, 3.324, 18.806], [0.003, 3.325, 17.097], [1.446, 2.494, 16.565], [-1.446, 4.165, 20.075], [-1.445, 5.835, 21.345], [-1.446, 5.834, 23.073], [0.0, 5.0, 23.581], [-1.451, 5.838, 18.806], [-1.448, 5.837, 17.098], [0.002, 5.0, 16.616], [2.893, 1.663, 20.074], [2.892, 3.331, 21.342], [2.892, 3.329, 23.072], [4.338, 2.495, 23.578], [2.893, 3.331, 18.79], [2.894, 3.33, 17.069], [4.343, 2.494, 16.564], [1.448, 4.165, 20.074], [1.444, 5.835, 21.345], [1.445, 5.834, 23.073], [2.892, 4.999, 23.578], [1.452, 5.838, 18.806], [1.453, 5.837, 17.097], [2.895, 5.003, 16.564], [0.009, 0.015, 13.948], [1.438, 2.5, 13.945], [4.357, 2.496, 13.949], [2.896, 0.0, 13.853], [0.0, 3.339, 11.653], [4.338, 0.835, 11.653], [1.446, 0.835, 11.653], [2.892, 3.339, 11.769], [2.892, 1.67, 9.43], [-1.446, 4.174, 9.43], [1.446, 4.174, 9.43], [0.0, 1.67, 9.363], [0.0, 0.0, 7.193], [1.446, 2.504, 7.193], [-1.446, 2.504, 7.193], [2.892, 0.0, 7.0]]}, "structure_after_dft": {"cell_A": [[5.784, 0.0, 0.0], [-2.892, 5.009, 0.0], [0.0, 0.0, 30.581]], "symbols": ["W", "N", "Si", "N", "N", "Si", "N", "W", "N", "Si", "N", "N", "Si", "N", "W", "N", "Si", "N", "N", "Si", "N", "W", "N", "Si", "N", "N", "Si", "N", "Pt", "Pt", "Pt", "Sn", "Pt", "Pt", "Pt", "Sn", "Pt", "Pt", "Pt", "Sn", "Pt", "Pt", "Pt", "Sn"], "positions_A": [[-0.0, 1.664, 20.231], [-0.0, 3.334, 21.481], [-0.0, 3.334, 23.215], [1.446, 2.499, 23.709], [0.0, 3.335, 18.98], [-0.0, 3.331, 17.248], [1.444, 2.498, 16.761], [-1.447, 4.168, 20.23], [-1.446, 5.838, 21.481], [-1.446, 5.838, 23.215], [-0.0, 5.004, 23.709], [-1.446, 5.838, 18.98], [-1.449, 5.84, 17.248], [-0.0, 5.004, 16.757], [2.892, 1.665, 20.23], [2.892, 3.334, 21.481], [2.892, 3.334, 23.216], [4.338, 2.499, 23.709], [2.892, 3.334, 18.976], [2.892, 3.334, 17.238], [4.339, 2.499, 16.761], [1.446, 4.169, 20.23], [1.446, 5.838, 21.481], [1.446, 5.838, 23.215], [2.892, 5.004, 23.709], [1.445, 5.839, 18.98], [1.448, 5.84, 17.248], [2.891, 5.005, 16.761], [0.01, -0.01, 13.575], [1.451, 2.518, 13.575], [4.325, 2.502, 13.576], [2.892, 0.0, 13.626], [0.0, 3.339, 11.312], [4.338, 0.835, 11.312], [1.446, 0.835, 11.312], [2.892, 3.339, 11.38], [2.892, 1.67, 9.083], [-1.446, 4.174, 9.083], [1.446, 4.174, 9.083], [0.0, 1.67, 9.011], [0.0, 0.0, 6.843], [1.446, 2.504, 6.843], [-1.446, 2.504, 6.843], [2.892, 0.0, 6.685]]}}, {"contact_thickness": "5 planes", "contact_strains": [0.02, 0.02], "area_A2": 28.97, "weight": 0.5, "values": {"electron_barrier_eV": 1.352, "hole_barrier_eV": 1.342, "work_function_of_slab_underside_eV": 5.241, "vacuum_level_change_on_adding_sheet_eV": -1.032, "rigid_work_of_separation_J_per_m2": 0.499, "spacing_between_outer_planes_A": 3.197}, "largest_force_eV_per_A": 0.013, "structure_from_learned_potential": {"cell_A": [[5.784, 0.0, 0.0], [-2.892, 5.009, 0.0], [0.0, 0.0, 32.871]], "symbols": ["W", "N", "Si", "N", "N", "Si", "N", "W", "N", "Si", "N", "N", "Si", "N", "W", "N", "Si", "N", "N", "Si", "N", "W", "N", "Si", "N", "N", "Si", "N", "Pt", "Pt", "Pt", "Sn", "Pt", "Pt", "Pt", "Sn", "Pt", "Pt", "Pt", "Sn", "Pt", "Pt", "Pt", "Sn", "Pt", "Pt", "Pt", "Sn"], "positions_A": [[2.893, 1.664, 22.365], [2.892, 3.332, 23.632], [2.891, 3.33, 25.362], [4.337, 2.496, 25.868], [2.893, 3.332, 21.081], [2.894, 3.331, 19.36], [4.343, 2.494, 18.855], [1.449, 4.166, 22.365], [1.445, 5.836, 23.635], [1.445, 5.834, 25.363], [2.892, 5.0, 25.868], [1.453, 5.839, 21.096], [1.454, 5.838, 19.387], [2.895, 5.004, 18.855], [5.785, 1.662, 22.371], [5.784, 3.333, 23.635], [5.783, 3.331, 25.363], [7.23, 2.496, 25.868], [5.785, 3.326, 21.096], [5.786, 3.325, 19.387], [7.23, 2.494, 18.855], [4.338, 4.166, 22.365], [4.339, 5.836, 23.635], [4.338, 5.834, 25.363], [5.783, 5.0, 25.871], [4.334, 5.839, 21.096], [4.336, 5.838, 19.387], [5.786, 5.001, 18.905], [0.006, 0.013, 16.233], [1.442, 2.499, 16.23], [4.357, 2.499, 16.234], [2.896, -0.0, 16.145], [0.0, 3.339, 13.938], [4.338, 0.835, 13.938], [1.446, 0.835, 13.938], [2.892, 3.339, 14.04], [2.892, 1.67, 11.699], [-1.446, 4.174, 11.699], [1.446, 4.174, 11.699], [0.0, 1.67, 11.678], [0.0, 0.0, 9.441], [1.446, 2.504, 9.441], [-1.446, 2.504, 9.441], [2.892, 0.0, 9.414], [0.0, 3.339, 7.215], [4.338, 0.835, 7.215], [1.446, 0.835, 7.215], [2.892, 3.339, 7.0]]}, "structure_after_dft": {"cell_A": [[5.784, 0.0, 0.0], [-2.892, 5.009, 0.0], [0.0, 0.0, 32.871]], "symbols": ["W", "N", "Si", "N", "N", "Si", "N", "W", "N", "Si", "N", "N", "Si", "N", "W", "N", "Si", "N", "N", "Si", "N", "W", "N", "Si", "N", "N", "Si", "N", "Pt", "Pt", "Pt", "Sn", "Pt", "Pt", "Pt", "Sn", "Pt", "Pt", "Pt", "Sn", "Pt", "Pt", "Pt", "Sn", "Pt", "Pt", "Pt", "Sn"], "positions_A": [[2.887, 1.661, 22.558], [2.887, 3.33, 23.81], [2.886, 3.33, 25.544], [4.332, 2.496, 26.037], [2.887, 3.33, 21.305], [2.887, 3.33, 19.565], [4.334, 2.495, 19.089], [1.441, 4.165, 22.558], [1.441, 5.835, 23.809], [1.441, 5.835, 25.544], [2.886, 5.0, 26.037], [1.44, 5.834, 21.308], [1.444, 5.836, 19.576], [2.887, 5.002, 19.089], [5.778, 1.661, 22.559], [5.778, 3.33, 23.809], [5.778, 3.33, 25.544], [7.224, 2.496, 26.037], [5.778, 3.331, 21.308], [5.778, 3.327, 19.576], [7.223, 2.495, 19.089], [4.332, 4.165, 22.558], [4.332, 5.835, 23.809], [4.332, 5.835, 25.544], [5.778, 5.0, 26.037], [4.333, 5.834, 21.308], [4.33, 5.837, 19.576], [5.779, 5.0, 19.083], [-0.016, -0.009, 15.874], [1.462, 2.495, 15.874], [4.338, 2.523, 15.874], [2.891, -0.001, 15.94], [0.0, 3.339, 13.609], [4.338, 0.835, 13.609], [1.446, 0.835, 13.609], [2.892, 3.339, 13.675], [2.892, 1.67, 11.364], [-1.446, 4.174, 11.364], [1.446, 4.174, 11.364], [0.0, 1.67, 11.351], [0.0, 0.0, 9.117], [1.446, 2.504, 9.117], [-1.446, 2.504, 9.117], [2.892, 0.0, 9.055], [0.0, 3.339, 6.877], [4.338, 0.835, 6.877], [1.446, 0.835, 6.877], [2.892, 3.339, 6.689]]}}], "run_times": ["starting structure from the learned potential PET-MAD, 2 runs (44 to 48 atoms): 53 to 56 s each on 16 vCPUs (AMD EPYC).", "r²SCAN+rVV10 relaxation in our DFT code, 2 runs (44 to 48 atoms): 176 to 248 s each on 16 vCPUs (AMD EPYC).", "r²SCAN+rVV10 single point in our DFT code, 2 runs (44 to 48 atoms): 136 to 138 s each on 16 vCPUs (AMD EPYC).", "r²SCAN+rVV10 single points on the whole and its two parts in our DFT code, 2 runs (44 to 48 atoms): 112 to 223 s each on 16 vCPUs (AMD EPYC, Intel Xeon)."]}